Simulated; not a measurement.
{"formula": "TlIrH2Cl8", "space_group": "P-1", "property": "refractive index and optical absorption", "method": {"name": "r²SCAN+rVV10 by independent particles, moved to HSE06's gap, without excitons, local fields, phonons or spin–orbit coupling", "program": "dft", "known_error": "In our tests on 54 crystals with direct gaps over 1.2 eV, it missed the refractive index measured below the gap by 3% on average, while Abbe numbers were about a quarter too high, and absorption near the edge was often only half the measured."}, "notes": ["Local fields would lower the index and the absorption most for light polarised perpendicular to its chains. If p, d or f levels of Tl and Ir form a band edge, spin–orbit coupling mixes them, which can brighten a weak or forbidden transition, though not one that parity forbids, and can shrink the spread between polarisations.", "The onsets share the error of HSE06's gap. We have no test on such crystals, and in our tests on nine compounds of Pd, Pt or Ir without moments, none an oxide, fluoride or chloride, HSE06 missed the measured gap by 0.3 eV on average, either way.", "In our tests on five halides of Tl or Pb, HSE06's gap with the coupling was 0.4 to 1.0 eV narrower than the measured one.", "Coordinates of k are in the reciprocal axes of the conventional cell.", "The remaining notes are on the crystal's structure and ground state.", "In our tests on compounds of Rh, Ir, Pd, Pt or Au with oxygen or a halogen, the gap in r²SCAN+rVV10 was typically 30 to 50% narrower than HSE06's, which may itself be too wide."], "caution": "Some of these results are doubtful; see the notes after them.", "structure": {"cell": {"a": 5.939, "b": 6.256, "c": 7.32, "alpha": 88.79, "beta": 89.17, "gamma": 87.13}, "sites": [["Tl", "1a", 0, 0, 0], ["Ir", "1b", 0, 0, 0.5], ["H", "2i", 0.2591, 0.3151, 0.2384], ["Cl", "2i", 0.211, 0.8173, 0.2764], ["Cl", "2i", 0.2347, 0.8493, 0.7253], ["Cl", "2i", 0.2363, 0.2906, 0.4695], ["Cl", "2i", 0.2774, 0.3303, 0.0395]], "relaxed_in": "r²SCAN+rVV10", "starting_structure": "a calculated one from the Alexandria database"}, "values": {"refractive_index_at_long_wavelengths": 2.09, "electronic_permittivity": 4.37, "refractive_index_at_589_nm": 2.33, "refractive_index_at_589_nm_by_polarisation": {"along b": 2.01, "at 6° from a": 2.11, "nearly perpendicular to the ab plane": 2.8}, "birefringence_at_long_wavelengths": 0.461, "birefringence_at_589_nm": 0.784, "abbe_number": null, "onset_of_direct_absorption_at_1_per_μm_eV": 2.23, "onset_above_band_gap_eV": 0.18, "onset_of_direct_absorption_at_10_per_μm_eV": 2.53, "direct_absorption_at_589_nm_per_μm": 0, "efficiency_of_an_ideal_solar_cell_0.5_μm_thick_by_direct_absorption_percent": 15.9}, "ground_state": {"method": "r²SCAN+rVV10", "program": "dft", "energy_above_hull_meV_per_atom": 41, "magnetic_order": "none"}, "notes_on_the_results": {"notes": ["Every transition is moved up by 0.92 eV, which makes the least direct gap 2.12 eV, as in HSE06. The band gap in HSE06 is 2.05 eV, and without phonons nothing is absorbed between the two.", "The transition across r²SCAN+rVV10's least direct gap, at the zone-boundary point k = (0.5, 0.5, 0.5), is weak: its Kane energy 2|p|²/m is 0.05 eV, as a mean over polarisations. The first transition at that point whose mean Kane energy is 1 eV or more lies 0.84 eV higher.", "Some polarisation reaches 1 per μm at 2.14 eV, and at 2.38 eV all of them do, a spread of 0.24 eV. The first polarisation lies at 31° from c and the last at 3° from b, 77° apart.", "Up to 9 eV, the mean ε₂, smoothed by 0.1 eV, has 5 peaks, of which the lowest in energy and the most prominent are 1.2 at 2.5 eV, 6.0 at 3.1 eV, 4.1 at 5.5 eV and 4.7 at 7.3 eV.", "The mean index rises by 0.0165 from 656 to 486 nm, for an Abbe number of 81.0, which doesn't count, since the crystal absorbs at or near those wavelengths.", "Sunlight (AM1.5G) offers 13.4 mA/cm² above the band gap of 2.05 eV, of which a film 500 nm thick on a mirror, with no reflection at its front, absorbs 9.9 by direct transitions. With only the radiative loss of a perfect absorber with that gap, a film's efficiency would be 15.9%.", "Spin–orbit coupling, which is left out, narrows the least direct gap by 0.07 eV, and may move the onsets by as much. The absorption at 589 nm could then be much stronger."]}, "run_times": {"this_property": ["HSE06 single point with band energies (12 atoms, 60 k-points, bands at 8 k-points): 16 s on 16 vCPUs (AMD EPYC).", "r²SCAN+rVV10 single point with independent-particle optics (12 atoms, 64 k-points, 100 bands, k·p interpolation between the k-points): 27 s on 16 vCPUs (Intel Xeon).", "r²SCAN+rVV10 single point with independent-particle optics (12 atoms, 64 k-points, 1 k-point for the optics, 23 empty bands): 15 s on 16 vCPUs (Intel Xeon).", "Together these used 15 vCPU-minutes."]}}